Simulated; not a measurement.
{"formula": "AlN", "space_group": "Fm-3m", "property": "effective masses", "method": {"name": "r²SCAN without spin–orbit coupling or phonons, as the bare bands' conductivity masses, averaged over each edge's carriers at 300 K", "program": "The DFT code and BoltzTraP2 26.3.1", "known_error": "In our tests against HSE06 with spin–orbit coupling, r²SCAN's mean masses were 8% off for the electrons of 12 semiconductors and 13% off for the holes of nine, which were mostly too light."}, "notes": ["The distance to the next band is the least at one k-point, among the states within 0.1 eV of the edge.", "The remaining notes are on the crystal's structure and ground state.", "A real form can lie above another if it is made at high pressure or temperature. DFT can also misrank two forms, as r²SCAN puts rutile above anatase, and hcp Co above bcc.", "The gap in r²SCAN is typically 20 to 30% too narrow, by our tests."], "caution": "The crystal's structure or ground state is in some doubt; see the notes after the results.", "values": {"electron_mass_mₑ": 0.42, "electron_density_of_states_mass_mₑ": 0.87, "effective_density_of_conduction_states_at_300_K_per_cm3": 2e+19, "conduction_bottom_at": "X", "distance_to_the_next_conduction_band_eV": 0.44, "hole_mass_mₑ": 0.99, "hole_density_of_states_mass_mₑ": 3.1, "effective_density_of_valence_states_at_300_K_per_cm3": 1.4e+20, "valence_top_at": "Γ", "distance_to_the_next_valence_band_eV": 0.0}, "structure": {"cell": {"a": 4.038}, "sites": [["Al", "4a", 0, 0, 0], ["N", "4b", 0.5, 0.5, 0.5]], "relaxed_in": "r²SCAN", "starting_structure": "a calculated one from the Materials Project"}, "ground_state": {"method": "r²SCAN", "program": "dft", "energy_above_hull_meV_per_atom": 168, "magnetic_order": "none"}, "notes_on_the_results": {"notes": ["Three bands meet at the valence top.", "The remaining notes are on the crystal's structure and ground state.", "The crystal lies 168 meV per atom above another structure of this formula, a measured one (COD 9008860) in space group P6_3mc."]}, "run_times": {"this_property": ["r²SCAN single point with band energies, 6 runs (2 atoms, 8×8×8 k-mesh): from 1 s (bands at 120 k-points) to 1 s (bands at 320 k-points) on 4 vCPUs (Intel Xeon), summing to 6 s.", "BoltzTraP2, band interpolation and Boltzmann transport (2 atoms, 5 bands, 525 irreducible k-points): 2.3 min on 4 vCPUs (AMD EPYC).", "Together these used 9.7 vCPU-minutes."]}}